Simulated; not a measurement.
{"formula": "Bi2O3", "space_group": "P2_1/c", "property": "band gap under pressure", "method": {"name": "r²SCAN, from cells of slightly less and more volume with the shape and atoms relaxed, at 0 K", "program": "dft", "known_error": "In our tests of r²SCAN on nine mostly stiff crystals without moments, the gap's dE/d ln V was on average 1.0 eV from the measured one and its dE/dP 7 meV per GPa, though a soft crystal's error per GPa can be many times that."}, "notes": ["The slopes leave out spin–orbit coupling, which can change them.", "The remaining notes are on the crystal's structure and ground state.", "With spin–orbit coupling a gap in r²SCAN is usually too narrow, so it needn't be nearer the real one than the gap without."], "caution": "Some of these results are doubtful; see the notes after them.", "values": {"gap_slope_with_pressure_meV_per_GPa": 12.2, "gap_slope_with_log_volume_eV": -0.42, "least_direct_gap_slope_with_log_volume_eV": -0.66, "hydrostatic_bulk_modulus_GPa": 34.5}, "measured": ["Measured on Bi2O3 (alpha, monoclinic, P21/c): bulk modulus 85.4 GPa (powder, 300 K, high-pressure synchrotron XRD)."], "structure": {"cell": {"a": 9.309, "b": 7.342, "c": 10.114, "beta": 102.54}, "sites": [["Bi", "4e", 0.073, 0.1275, 0.1643], ["Bi", "4e", 0.2103, 0.5943, 0.0732], ["Bi", "4e", 0.2909, 0.1152, 0.9335], ["Bi", "4e", 0.4149, 0.5958, 0.8189], ["O", "4e", 0.0712, 0.1324, 0.825], ["O", "4e", 0.2163, 0.5614, 0.5748], ["O", "4e", 0.2217, 0.0466, 0.3434], ["O", "4e", 0.2683, 0.1966, 0.6136], ["O", "4e", 0.3068, 0.6419, 0.2838], ["O", "4e", 0.4187, 0.6481, 0.0304]], "relaxed_in": "r²SCAN", "starting_structure": "a calculated one from the Materials Project"}, "ground_state": {"method": "r²SCAN", "program": "dft", "energy_above_hull_meV_per_atom": 10, "band_gap_eV": 2.74, "band_gap_with_spin_orbit_eV": 2.5, "magnetic_order": "none"}, "notes_on_the_results": {"notes": ["With 2% less and more volume (steps of 0.02 in ln V), and the shape and atoms relaxed, the pressure changes by +0.76 and −0.62 GPa, which is a bulk modulus of 34.5 GPa. Each 1% of volume changes a by 0.62%, b by 0.17% and c by 0.24%, and the angles too.", "The r²SCAN gap changes by +10 meV when squeezed and by −7 meV when stretched, so dE/d ln V is −0.42 eV and dE/dP is 12.2 meV per GPa.", "The least direct gap changes by +14 meV when squeezed and by −12 meV when stretched, so its dE/d ln V is −0.66 eV and its dE/dP is 19.1 meV per GPa.", "A slope of under 1 eV in the volume is within the method's error, so even its sign is unsure.", "The remaining notes are on the crystal's structure and ground state.", "The crystal lies 10 meV per atom above another structure of this formula, a measured one (COD 1526458) in space group P2_1/c too but with its atoms arranged differently.", "The ground state's band edges weren't searched for again with spin–orbit coupling, so its gap with that may be too wide.", "Without spin–orbit coupling, a wide gap in r²SCAN of an oxide of Bi is typically within about 10% of the measured edge of absorption."]}, "run_times": {"this_property": ["r²SCAN relaxation in a fixed cell, 7 runs (40 atoms, 60 k-points): from 40 s (3 steps) to 96 s (7 steps) on 16 vCPUs (AMD EPYC), summing to 6.8 min.", "r²SCAN single point with band energies, 3 runs (40 atoms, 18 k-points): from 22 s (bands at 27 k-points) to 32 s (bands at 52 k-points) on 16 vCPUs (AMD EPYC), summing to 79 s.", "Together these used 2.2 vCPU-hours."]}}